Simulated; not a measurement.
{"series": "Al(CH3CH(CH2)CH3)2(hfac)* → Al(CH3CH(CH2)CH3)2* + hfac* (CH3CH(CH2)CH3 is isobutyl, C4H9) (hfac is hexafluoroacetylacetonate, C5HO2F6), on the clean faces of conductors", "what_changes": "the face", "about": "These values are gathered from the members' own records, and the series may have further members that aren't given here. A pair of members is compared in the methods that have both. The methods disagree on it if two put it in opposite orders, each by more than any stated margin, and it's otherwise too close to tell if one is within that margin. Signs are counted likewise. A percentage is null where the mean size is within the margin. Agreement between methods doesn't show that they're right.", "quantities": [{"quantity": "the reaction's energy, in eV", "methods_and_checks": ["Plane-wave PAW DFT. rev-vdW-DF2 made the structures and vibrations, from starts that learned potentials proposed, and r²SCAN+rVV10, optB88-vdW and RPBE are single points on those structures. optB88-vdW is close kin to rev-vdW-DF2, so their agreement shows little, and RPBE has no dispersion, so it binds large fragments too weakly. A star marks what is adsorbed. Each fragment is alone in its cell on a clean face, where a film that grows is crowded and rough. Energies are electronic, with no zero-point energy unless they say so. Against 9 binding energies of H, O and small molecules on Ru, Rh and Ir, derived from measurements, the mean absolute error was 0.33 eV (29% of the mean size) in rev-vdW-DF2, 0.49 (43%) in r²SCAN+rVV10, 0.33 (29%) in optB88-vdW and 0.29 (25%) in RPBE. In rev-vdW-DF2, all of them were too strong. RPBE's error is mostly that of NH₃ and two alkanes, which it binds too weakly or not at all. In rev-vdW-DF2, 7 differences between them of over 0.2 eV (0.61 on average) were 25% off, and 100% had the right sign. So rev-vdW-DF2 missed our pass mark (0.2 eV and 25%, with differences under 50% off and 85% right in sign). Trends between faces are barely tested. No measured case had a halogen, a precursor or a large ligand, or was on Mo or a compound. In all 26 whole reactions that were checked against tabulated enthalpies (of metal halides, carbonyls and RuO₄), all four methods put the way from the gaseous precursor to the film too far uphill, by a mean 1.6 to 1.9 eV a molecule (47% to 57% of the mean size). Their spread doesn't show this error, and how it's shared among the steps is unknown."], "members": [{"member": "η₂-CuAl(001)", "rev-vdW-DF2": 0.71, "r²SCAN+rVV10": 0.89, "optB88-vdW": 0.79, "RPBE": 0.48}, {"member": "θ-CuAl₂(001)", "note": "hfac* moves an atom of the slab by 0.89 Å, so it doesn't simply lie on the face as that was cut.", "rev-vdW-DF2": 0.18, "r²SCAN+rVV10": 0.35, "optB88-vdW": 0.13, "RPBE": 0.04}, {"member": "θ-CuAl₂(101)", "note": "Al(CH3CH(CH2)CH3)2(hfac)* moves an atom of the slab by 0.81 Å, so it doesn't simply lie on the face as that was cut. hfac* moves an atom of the slab by 0.81 Å, so it doesn't simply lie on the face as that was cut.", "rev-vdW-DF2": 0.43, "r²SCAN+rVV10": 0.41, "optB88-vdW": 0.49, "RPBE": 0.58}], "agreement": {"margin": 0.05, "all methods but RPBE": {"on_each_member's_sign": {"agree": 3, "disagree": 0}, "on_each_pair's_order": {"agree": 3, "disagree": 0}}, "all methods": {"on_each_member's_sign": {"agree": 2, "disagree": 0, "too_close_to_tell": 1}, "on_each_pair's_order": {"agree": 2, "disagree": 1}}, "r²SCAN+rVV10 against rev-vdW-DF2": {"on_each_member's_sign": {"agree": 3, "disagree": 0}, "on_each_pair's_order": {"agree": 3, "disagree": 0}, "mean_difference": 0.11, "mean_absolute_difference_as_percent_of_the_mean_size": 28.0, "mean_absolute_difference_in_changes_between_members_as_percent_of_their_mean_size": 37.7}, "optB88-vdW against rev-vdW-DF2": {"on_each_member's_sign": {"agree": 3, "disagree": 0}, "on_each_pair's_order": {"agree": 3, "disagree": 0}, "mean_difference": 0.03, "mean_absolute_difference_as_percent_of_the_mean_size": 14.4, "mean_absolute_difference_in_changes_between_members_as_percent_of_their_mean_size": 24.5}, "RPBE against rev-vdW-DF2": {"on_each_member's_sign": {"agree": 2, "disagree": 0, "too_close_to_tell": 1}, "on_each_pair's_order": {"agree": 2, "disagree": 1}, "mean_difference": -0.0733, "mean_absolute_difference_as_percent_of_the_mean_size": 39.4, "mean_absolute_difference_in_changes_between_members_as_percent_of_their_mean_size": 71.7}}}, {"quantity": "the barrier, as the rise from the reactants to the highest of them, the top and the products, in eV", "methods_and_checks": ["Plane-wave PAW DFT. rev-vdW-DF2 made the structures and vibrations, from starts that learned potentials proposed, and r²SCAN+rVV10, optB88-vdW and RPBE are single points on those structures. optB88-vdW is close kin to rev-vdW-DF2, so their agreement shows little, and RPBE has no dispersion, so it binds large fragments too weakly. A star marks what is adsorbed. Each fragment is alone in its cell on a clean face, where a film that grows is crowded and rough. Energies are electronic, with no zero-point energy unless they say so. Against 15 barriers of small molecules on Ru, Rh, Ir and NiAl, derived from measurements (three are those of functionals that match molecular beams, one of them RPBE), the mean absolute error was 0.41 eV (46% of the mean size) in rev-vdW-DF2, 0.50 (55%) in r²SCAN+rVV10, 0.35 (39%) in optB88-vdW and 0.16 (18%) in RPBE. On average rev-vdW-DF2 put the 7 from the gas 0.56 eV (77%) too low, the 5 splittings on the surface 0.29 eV (31%) too low and the 3 recombinations 0.28 eV (22%) too high. In rev-vdW-DF2, 29 differences between them of over 0.2 eV (0.87 on average) were 58% off, and 86% had the right sign. So rev-vdW-DF2 missed our pass mark (0.2 eV and 25%, with differences under 50% off and 85% right in sign). RPBE met it. Trends between faces are barely tested. No measured case had a halogen, a precursor or a large ligand, or was on Mo or a silicide. In all 26 whole reactions that were checked against tabulated enthalpies (of metal halides, carbonyls and RuO₄), all four methods put the way from the gaseous precursor to the film too far uphill, by a mean 1.6 to 1.9 eV a molecule (47% to 57% of the mean size). Their spread doesn't show this error, and how it's shared among the steps is unknown."], "members": [{"member": "η₂-CuAl(001)", "note": "On the lowest proposed path DFT couldn't converge this step's saddle, so the barrier is only an estimate, which may be too high or too low.", "rev-vdW-DF2": 1.28, "r²SCAN+rVV10": 1.32, "optB88-vdW": 1.37, "RPBE": 1.33}, {"member": "θ-CuAl₂(001)", "note": "hfac* moves an atom of the slab by 0.89 Å, so it doesn't simply lie on the face as that was cut.", "rev-vdW-DF2": 0.86, "r²SCAN+rVV10": 0.94, "optB88-vdW": 0.84, "RPBE": 0.77}, {"member": "θ-CuAl₂(101)", "note": "Al(CH3CH(CH2)CH3)2(hfac)* moves an atom of the slab by 0.81 Å, so it doesn't simply lie on the face as that was cut. hfac* moves an atom of the slab by 0.81 Å, so it doesn't simply lie on the face as that was cut. The top moves an atom of the slab by 0.94 Å, so it doesn't simply lie on the face as that was cut.", "r²SCAN+rVV10": 1.17, "optB88-vdW": 1.1, "RPBE": 0.64}]}]}